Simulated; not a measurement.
{"formula": "Ag3SiF7", "space_group": "Cm", "property": "infrared spectrum", "method": {"name": "r²SCAN, from the harmonic vibrations at Γ and the Born charges", "program": "dft", "known_error": "In our tests of r²SCAN on 200 measured infrared and Raman lines of 41 crystals, half of the frequencies were within 1.6% and nine in ten within 7%, soft ones worst, but no intensity was compared with a measurement."}, "notes": ["By symmetry, the optical modes are 17A′ + 13A″, seen in both Raman and infrared spectra.", "Only a few kinds of bond are examined in naming a mode's motion, so it may also stretch others.", "The lines are at their harmonic, transverse frequencies. Stability away from Γ wasn't calculated. Intensities are areas, averaged over directions and for a mole of the formula as it's written. A relative one has the largest as 100. Brackets give the direction of the field that is absorbed. Only the main shares of the kinetic energy are given.", "The remaining notes are on the crystal's structure and ground state.", "r²SCAN puts Cu's and Ag's filled d levels too high, so such a compound's gap is typically 1 to 2 eV too narrow, and can close."], "caution": "Some of these results are doubtful; see the notes after them.", "values": {"infrared_active_lines": 30, "strongest_line_cm-1": 726, "its_intensity_km_per_mol": 645, "total_intensity_km_per_mol": 3026, "highest_polar_longitudinal_frequency_cm-1": 787, "lines": [{"frequency_cm-1": 42, "symmetry": "A″ (∥ b)", "relative_intensity": 3, "raman_active": true, "kinetic_energy": "Ag 85%"}, {"frequency_cm-1": 44, "symmetry": "A′ (⊥ b)", "relative_intensity": 1, "raman_active": true, "kinetic_energy": "Ag 81%, F 16%"}, {"frequency_cm-1": 49, "symmetry": "A″ (∥ b)", "relative_intensity": 0, "raman_active": true, "kinetic_energy": "Ag 74%, F 25%"}, {"frequency_cm-1": 62, "symmetry": "A′ (⊥ b)", "relative_intensity": 7, "raman_active": true, "kinetic_energy": "Ag 75%, F 22%"}, {"frequency_cm-1": 70, "symmetry": "A″ (∥ b)", "relative_intensity": 2, "raman_active": true, "kinetic_energy": "Ag 92%"}, {"frequency_cm-1": 75, "symmetry": "A′ (⊥ b)", "relative_intensity": 2, "raman_active": true, "kinetic_energy": "Ag 86%"}, {"frequency_cm-1": 89, "symmetry": "A″ (∥ b)", "relative_intensity": 1, "raman_active": true, "kinetic_energy": "F 76%, Ag 22%", "motion": "turns SiF₆ groups"}, {"frequency_cm-1": 101, "symmetry": "A′ (⊥ b)", "relative_intensity": 3, "raman_active": true, "kinetic_energy": "F 57%, Ag 37%"}, {"frequency_cm-1": 120, "symmetry": "A′ (⊥ b)", "relative_intensity": 5, "raman_active": true, "kinetic_energy": "F 80%", "motion": "turns SiF₆ groups"}, {"frequency_cm-1": 122, "symmetry": "A″ (∥ b)", "relative_intensity": 7, "raman_active": true, "kinetic_energy": "F 78%, Ag 17%"}, {"frequency_cm-1": 137, "symmetry": "A′ (⊥ b)", "relative_intensity": 23, "raman_active": true, "kinetic_energy": "F 61%, Ag 32%", "motion": "stretches Ag–F"}, {"frequency_cm-1": 142, "symmetry": "A″ (∥ b)", "relative_intensity": 5, "raman_active": true, "kinetic_energy": "F 69%, Ag 28%", "motion": "stretches Ag–F"}, {"frequency_cm-1": 201, "symmetry": "A′ (⊥ b)", "relative_intensity": 1, "raman_active": true, "kinetic_energy": "F 68%, Ag 30%", "motion": "stretches Ag–F"}, {"frequency_cm-1": 257, "symmetry": "A″ (∥ b)", "relative_intensity": 1, "raman_active": true, "kinetic_energy": "F 99%", "motion": "bends SiF₆ groups"}, {"frequency_cm-1": 258, "symmetry": "A′ (⊥ b)", "relative_intensity": 0, "raman_active": true, "kinetic_energy": "F 100%", "motion": "bends SiF₆ groups"}, {"frequency_cm-1": 268, "symmetry": "A″ (∥ b)", "relative_intensity": 6, "raman_active": true, "kinetic_energy": "F 92%", "motion": "stretches Ag–F"}, {"frequency_cm-1": 294, "symmetry": "A″ (∥ b)", "relative_intensity": 5, "raman_active": true, "kinetic_energy": "F 95%", "motion": "bends SiF₆ groups"}, {"frequency_cm-1": 325, "symmetry": "A′ (⊥ b)", "relative_intensity": 21, "raman_active": true, "kinetic_energy": "F 91%", "motion": "stretches Ag–F"}, {"frequency_cm-1": 391, "symmetry": "A′ (⊥ b)", "relative_intensity": 0, "raman_active": true, "kinetic_energy": "F 99%", "motion": "bends SiF₆ groups"}, {"frequency_cm-1": 404, "symmetry": "A″ (∥ b)", "relative_intensity": 1, "raman_active": true, "kinetic_energy": "F 100%", "motion": "bends SiF₆ groups"}, {"frequency_cm-1": 408, "symmetry": "A′ (⊥ b)", "relative_intensity": 1, "raman_active": true, "kinetic_energy": "F 100%", "motion": "bends SiF₆ groups"}, {"frequency_cm-1": 452, "symmetry": "A′ (⊥ b)", "relative_intensity": 0, "raman_active": true, "kinetic_energy": "F 100%", "motion": "stretches Si–F antisymmetrically"}, {"frequency_cm-1": 460, "symmetry": "A′ (⊥ b)", "relative_intensity": 20, "raman_active": true, "kinetic_energy": "F 77%, Si 23%", "motion": "bends SiF₆ groups"}, {"frequency_cm-1": 465, "symmetry": "A′ (⊥ b)", "relative_intensity": 15, "raman_active": true, "kinetic_energy": "F 78%, Si 22%", "motion": "bends SiF₆ groups"}, {"frequency_cm-1": 476, "symmetry": "A″ (∥ b)", "relative_intensity": 15, "raman_active": true, "kinetic_energy": "F 81%, Si 19%", "motion": "bends SiF₆ groups"}, {"frequency_cm-1": 480, "symmetry": "A″ (∥ b)", "relative_intensity": 11, "raman_active": true, "kinetic_energy": "F 92%", "motion": "stretches Si–F antisymmetrically"}, {"frequency_cm-1": 645, "symmetry": "A′ (⊥ b)", "relative_intensity": 17, "raman_active": true, "kinetic_energy": "F 90%", "motion": "stretches Si–F"}, {"frequency_cm-1": 687, "symmetry": "A′ (⊥ b)", "relative_intensity": 92, "raman_active": true, "kinetic_energy": "Si 56%, F 44%", "motion": "stretches Si–F antisymmetrically"}, {"frequency_cm-1": 718, "symmetry": "A″ (∥ b)", "relative_intensity": 100, "raman_active": true, "kinetic_energy": "Si 56%, F 44%", "motion": "stretches Si–F antisymmetrically"}, {"frequency_cm-1": 726, "symmetry": "A′ (⊥ b)", "relative_intensity": 100, "raman_active": true, "kinetic_energy": "Si 51%, F 49%", "motion": "stretches Si–F antisymmetrically"}]}, "structure": {"cell": {"a": 7.152, "b": 7.198, "c": 5.945, "beta": 111.52}, "sites": [["Ag", "2a", 0, 0, 0], ["Ag", "4b", 0.0599, 0.2254, 0.4437], ["Si", "2a", 0.5027, 0, 0.9668], ["F", "2a", -0.0767, 0, 0.5881], ["F", "2a", 0.3993, 0, 0.1877], ["F", "2a", 0.6093, 0, 0.7573], ["F", "4b", 0.168, 0.3337, 0.1284], ["F", "4b", 0.3427, 0.1677, 0.8193]], "relaxed_in": "r²SCAN", "starting_structure": "a calculated one from the Alexandria database"}, "ground_state": {"method": "r²SCAN", "program": "dft", "energy_above_hull_meV_per_atom": 26, "magnetic_order": "none"}, "notes_on_the_results": {"notes": ["The second strongest line, at 718 cm⁻¹, is 100% as strong as the strongest, so a small error could make them change places.", "The Born charges, as means over directions and each element's atoms, are 1.36 for Ag, 3.72 for Si and −1.11 for F. A line's dipole needn't follow from the mean Born charges, since their principal values run from 0.92 to 1.68 for Ag and from −1.54 to −0.78 for F.", "The remaining notes are on the crystal's structure and ground state.", "The crystal's relaxation moved far from the starting structure."]}, "run_times": {"this_property": ["r²SCAN DFPT Γ-point phonons, permittivity and Born charges with their ground state (11 atoms, 96 k-points, further k-points of its own for the field's response): 48 s on 16 vCPUs (AMD EPYC)."]}}